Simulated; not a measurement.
{"material": "amorphous SiO₂/largely crystalline HfO₂ with an oxide layer of 75% V and 25% Tc", "family": "dipole layers between amorphous silica and largely crystalline hafnia", "design": {"dopant": "Tc", "codopant": "V", "share": 75}, "added_cations_1e14_per_cm2": {"Tc": 1.81, "V": 5.44}, "method": "Learned potentials made this structure. NEP89 quenched the two films, and PET-MAD relaxed them, and then, with every mass set to 25 u, melted the middle of the stack at 5000 K, held it at 3200 K for 4.5 ps, cooled it to 1400 K in 9 ps and then to 100 K, and relaxed it. r²SCAN at 500 eV (PAW, Γ point, dipole correction) then relaxed it for up to 12 steps, towards 0.12 eV/Å. Atoms tagged 0 stayed where the potentials put them, and those tagged 2 moved as one body. The undoped stacks' and crystalline oxides' values were calculated beforehand in the DFT code, with the same PAW files. A threshold shift is the vacuum step of a blank, which is the same stack with a layer of HfO₂, less this stack's. In trials with Tc alone, no chain of bonds joined the silica to the hafnia in 8 of 11 cells. The shift of such a cell is that of two separate faces with the oxide between them, and not of a bonded gate stack.", "check_against_measurements": "This method missed its check: for six elements, differences between mean shifts were 0.32 V off, where 0.25 was allowed and predicting no change gives 0.44. That supports a large change's direction, and not its size. The other quantities are unchecked. No measured shift was compared for Tc. No measured shift was compared for V.", "limits": "There is no silicon channel, gate metal or fixed charge, and the layer was put at the interface by hand. The potentials have no explicit long-range electrostatics. PET-MAD's energies favour large dipoles more than r²SCAN's do, so it probably exaggerates differences between layers. The slab's free faces can set its gap. The melt's height is fixed by an assumed volume for each oxide, which the added thickness mostly repeats.", "note": "This is one small glass. Its step scatters from glass to glass by 0.6 to 1.2 V, depending on the layer, so only the mean of many is a prediction. A state's shares are as the DFT code divides it among the atoms, and another division would give other shares.", "zero_of_the_shifts": "The blank only adds HfO₂ to HfO₂, which should shift nothing, yet its vacuum step lies 0.26 ± 0.05 V from that of the stack with no layer, for an unknown cause. So the zero of these shifts is unsure by about that much, and those from the blank were mostly more negative than the measured ones. This layer's mean shift is negative from the blank and positive from the stack with no layer, so the calculation doesn't show which way it moves a threshold.", "r2SCAN": {"vacuum_step_hafnia_less_silica_eV": -0.788, "slab_gap_eV": 1.598, "highest_filled_state_shares": {"O": 0.94, "Si": 0.0, "Hf": 0.06, "V": 0.0, "Tc": 0.0}, "lowest_empty_state_shares": {"O": 0.27, "Si": 0.0, "Hf": 0.02, "V": 0.7, "Tc": 0.01}, "threshold_shift_V": -0.502, "largest_force_left_eV_per_angstrom": 1.624, "dopants": {"Tc": {"effective_coordination_number": 3.83, "oxygen_bond_angstrom": 1.712, "share_of_its_oxygens_on_Si": 0.0, "share_of_its_oxygens_on_Hf": 0.5}, "V": {"effective_coordination_number": 3.76, "oxygen_bond_angstrom": 1.709, "share_of_its_oxygens_on_Si": 0.35, "share_of_its_oxygens_on_Hf": 0.39}}, "Si_O_Si_bridges": 44, "oxygens_on_one_Si": 8, "O_O_bonds": 0}, "structure_from_the_learned_potentials": {"cell_angstrom": [10.5, 10.5, 31.0], "elements": "O Si O Si O O O Si Si Si Si O O O O O O O Si O O O O O O O O Si Si O O O Si Si Si Si O O O O O Si O Si Si O O Si O O O Si Si Si O O Si O O O O O O O O O O Si Si O O Si O O O Hf Hf O O O O Hf Hf O O Hf O O O Hf Hf O Hf O O O O O O Hf Hf Hf O Hf Hf O O O O O O O O O Hf Hf Hf O O O O Hf Hf O O O Hf O O Hf O Hf Hf O Hf O O O O Hf O O O O O V O O O O O O O O V O Tc O O V O O O V O O O Tc V O V O O O", "tags": "000111001000100001110011001000101100001100001110000111111100111110111110122111221122221221111121112222111211111111122221222222111121212122122222111111111111111111111111111111", "positions_angstrom": [[5.39, 8.342, 5.976], [2.246, 3.444, 6.059], [2.34, 6.485, 8.044], [3.623, 8.799, 10.934], [8.96, 5.3, 10.668], [6.088, 8.18, 13.449], [1.194, 2.421, 5.342], [0.856, 8.887, 6.558], [7.771, 4.352, 10.212], [4.861, 2.137, 6.674], [2.404, 6.354, 6.414], [0.125, 1.775, 7.667], [9.652, 9.096, 10.592], [1.341, 10.381, 6.12], [5.27, 7.155, 8.291], [6.27, 3.005, 6.686], [5.158, 4.375, 8.534], [4.631, 6.123, 12.376], [5.136, 2.039, 13.045], [10.094, 7.903, 18.114], [3.773, 2.955, 5.767], [7.704, 4.504, 8.57], [8.186, 7.24, 12.076], [6.463, 1.443, 12.344], [3.962, 6.274, 6.046], [1.108, 8.76, 8.155], [2.512, 7.85, 10.277], [6.443, 4.4, 7.539], [5.823, 9.786, 6.589], [7.312, 9.922, 6.0], [7.668, 0.228, 10.461], [1.628, 7.661, 5.819], [5.032, 4.67, 11.76], [7.102, 1.651, 10.888], [0.986, 2.712, 8.647], [5.941, 8.342, 9.147], [6.418, 5.698, 6.547], [5.719, 9.681, 8.218], [3.326, 10.31, 10.455], [3.23, 5.304, 16.289], [4.353, 1.982, 8.225], [0.433, 1.247, 6.163], [5.031, 0.62, 6.116], [8.786, 10.09, 6.553], [9.46, 8.307, 12.007], [5.143, 8.446, 10.521], [3.634, 8.58, 12.524], [1.553, 7.498, 9.057], [9.752, 8.802, 6.29], [9.444, 0.815, 5.701], [1.853, 4.984, 5.724], [0.642, 5.962, 12.887], [10.487, 5.202, 10.226], [4.627, 7.518, 13.242], [2.054, 5.777, 13.676], [1.272, 0.423, 12.091], [7.674, 7.929, 13.475], [4.023, 3.879, 10.68], [0.121, 3.906, 9.294], [8.699, 10.322, 8.168], [7.532, 8.276, 9.385], [6.436, 4.859, 10.973], [5.186, 3.663, 13.03], [0.293, 6.628, 9.539], [1.748, 1.998, 9.899], [2.088, 3.343, 7.658], [0.87, 5.05, 11.575], [8.445, 9.614, 9.608], [4.713, 3.091, 9.385], [8.182, 2.846, 10.721], [6.102, 0.131, 17.213], [5.295, 6.881, 6.689], [5.958, 7.517, 21.968], [7.751, 0.569, 25.654], [7.423, 9.319, 23.841], [4.697, 2.399, 21.641], [1.962, 0.51, 20.354], [0.803, 9.261, 20.325], [10.192, 0.574, 25.603], [4.894, 9.325, 23.644], [6.055, 0.65, 21.942], [9.744, 5.856, 21.538], [1.06, 4.069, 24.13], [2.5, 4.068, 25.656], [4.941, 7.573, 25.603], [8.896, 5.819, 25.23], [5.569, 2.19, 19.651], [7.751, 4.069, 25.658], [2.173, 2.319, 23.842], [9.824, 2.418, 21.547], [3.828, 5.948, 18.139], [3.303, 3.9, 18.508], [7.318, 0.536, 20.265], [5.602, 5.556, 19.432], [2.501, 0.568, 25.656], [8.012, 4.348, 15.306], [8.792, 4.08, 21.525], [0.785, 0.701, 21.983], [7.423, 2.32, 23.842], [3.645, 5.818, 25.231], [3.646, 9.317, 25.229], [6.31, 4.07, 24.131], [8.46, 9.558, 19.92], [4.816, 5.828, 21.601], [4.708, 9.243, 21.527], [2.173, 9.319, 23.841], [3.228, 5.856, 20.113], [0.792, 4.156, 21.992], [9.931, 5.598, 16.819], [0.585, 5.841, 19.715], [5.761, 9.693, 19.78], [0.717, 2.45, 20.022], [5.948, 4.069, 21.971], [0.828, 7.302, 22.007], [2.003, 7.592, 20.43], [1.06, 0.569, 24.13], [8.897, 2.319, 25.231], [10.192, 4.074, 25.6], [10.146, 2.326, 23.646], [8.798, 7.547, 21.783], [7.751, 7.569, 25.655], [1.061, 7.569, 24.128], [8.896, 9.319, 25.23], [2.5, 7.567, 25.654], [10.145, 9.328, 23.644], [10.144, 5.828, 23.644], [2.052, 4.077, 20.44], [3.423, 0.819, 18.516], [3.483, 4.14, 21.866], [4.567, 9.442, 18.186], [2.173, 5.818, 23.841], [9.653, 9.307, 21.511], [6.31, 7.569, 24.13], [3.488, 7.613, 21.799], [6.31, 0.568, 24.129], [3.123, 2.341, 20.317], [7.423, 5.818, 23.844], [10.192, 7.574, 25.6], [8.672, 0.708, 21.809], [3.646, 2.318, 25.232], [4.895, 2.325, 23.647], [4.941, 4.073, 25.602], [4.942, 0.57, 25.602], [4.894, 5.828, 23.646], [8.766, 1.9, 19.534], [0.434, 6.614, 17.887], [4.811, 7.585, 17.71], [4.689, 2.424, 16.922], [5.33, 1.369, 14.5], [10.03, 5.38, 13.915], [8.769, 9.172, 13.266], [8.968, 1.029, 16.982], [3.271, 9.151, 19.778], [0.113, 3.068, 17.467], [2.59, 6.427, 15.197], [0.311, 7.497, 12.438], [9.982, 1.669, 18.148], [7.236, 6.277, 17.213], [1.313, 7.157, 15.93], [4.161, 2.35, 18.619], [2.166, 7.114, 18.254], [3.519, 0.408, 21.691], [0.73, 0.49, 18.359], [2.436, 1.083, 11.268], [5.885, 2.192, 10.006], [8.051, 7.062, 14.793], [8.463, 6.023, 19.66], [7.24, 5.403, 18.652], [5.043, 0.886, 16.131], [3.687, 1.648, 12.415], [8.948, 5.61, 15.295], [7.521, 3.806, 18.235], [3.829, 10.268, 16.254], [3.983, 7.388, 14.729]]}, "structure_after_r2SCAN": {"cell_angstrom": [10.5, 10.5, 31.0], "elements": "O Si O Si O O O Si Si Si Si O O O O O O O Si O O O O O O O O Si Si O O O Si Si Si Si O O O O O Si O Si Si O O Si O O O Si Si Si O O Si O O O O O O O O O O Si Si O O Si O O O Hf Hf O O O O Hf Hf O O Hf O O O Hf Hf O Hf O O O O O O Hf Hf Hf O Hf Hf O O O O O O O O O Hf Hf Hf O O O O Hf Hf O O O Hf O O Hf O Hf Hf O Hf O O O O Hf O O O O O V O O O O O O O O V O Tc O O V O O O V O O O Tc V O V O O O", "tags": "000111001000100001110011001000101100001100001110000111111100111110111110122111221122221221111121112222111211111111122221222222111121212122122222111111111111111111111111111111", "positions_angstrom": [[5.39, 8.342, 5.976], [2.246, 3.444, 6.059], [2.34, 6.485, 8.044], [3.593, 8.811, 10.969], [8.954, 5.233, 10.696], [6.1, 8.338, 13.171], [1.194, 2.421, 5.342], [0.856, 8.887, 6.558], [7.754, 4.313, 10.214], [4.861, 2.137, 6.674], [2.404, 6.354, 6.414], [0.125, 1.775, 7.667], [9.651, 9.192, 10.566], [1.341, 10.381, 6.12], [5.27, 7.155, 8.291], [6.27, 3.005, 6.686], [5.158, 4.375, 8.534], [4.652, 6.165, 12.255], [5.03, 2.1, 13.208], [8.85, 8.145, 18.455], [3.773, 2.955, 5.767], [7.704, 4.504, 8.57], [8.268, 7.297, 12.034], [6.371, 1.457, 12.527], [3.962, 6.274, 6.046], [1.108, 8.76, 8.155], [2.509, 7.862, 10.268], [6.443, 4.4, 7.539], [5.823, 9.786, 6.589], [7.312, 9.922, 6.0], [7.551, 0.219, 10.511], [1.628, 7.661, 5.819], [4.997, 4.674, 11.722], [6.971, 1.623, 11.024], [0.986, 2.712, 8.647], [5.941, 8.342, 9.147], [6.418, 5.698, 6.547], [5.719, 9.681, 8.218], [3.266, 10.331, 10.55], [2.675, 5.709, 16.522], [4.353, 1.982, 8.225], [0.433, 1.247, 6.163], [5.031, 0.62, 6.116], [8.786, 10.09, 6.553], [9.512, 8.393, 11.98], [5.103, 8.487, 10.497], [3.574, 8.538, 12.552], [1.553, 7.498, 9.057], [9.752, 8.802, 6.29], [9.444, 0.815, 5.701], [1.853, 4.984, 5.724], [0.673, 6.078, 12.902], [10.482, 5.196, 10.25], [4.694, 7.524, 13.164], [2.055, 5.924, 13.724], [1.162, 0.522, 12.101], [7.662, 8.043, 13.368], [3.963, 3.915, 10.647], [0.121, 3.906, 9.294], [8.699, 10.322, 8.168], [7.525, 8.295, 9.409], [6.412, 4.824, 10.949], [5.105, 3.712, 13.025], [0.293, 6.621, 9.552], [1.77, 2.02, 9.9], [2.088, 3.343, 7.658], [0.851, 5.103, 11.616], [8.397, 9.666, 9.624], [4.684, 3.091, 9.392], [8.072, 2.794, 10.749], [5.281, 0.599, 17.715], [5.295, 6.881, 6.689], [4.77, 7.93, 22.248], [6.566, 0.991, 25.951], [6.238, 9.741, 24.138], [3.549, 2.81, 21.909], [0.799, 0.966, 20.636], [-0.338, 9.7, 20.561], [9.006, 0.996, 25.9], [3.709, 9.747, 23.942], [4.892, 1.075, 22.224], [8.566, 6.237, 21.872], [-0.125, 4.49, 24.427], [1.315, 4.489, 25.953], [3.756, 7.995, 25.9], [7.711, 6.241, 25.527], [4.443, 2.612, 19.919], [6.566, 4.49, 25.955], [0.988, 2.74, 24.139], [8.666, 2.821, 21.866], [2.69, 6.417, 18.353], [2.214, 4.321, 18.724], [6.19, 0.947, 20.529], [4.474, 5.977, 19.616], [1.316, 0.99, 25.953], [7.85, 4.54, 15.29], [7.618, 4.475, 21.874], [-0.381, 1.093, 22.277], [6.238, 2.742, 24.14], [2.46, 6.24, 25.528], [2.461, 9.739, 25.527], [5.125, 4.492, 24.428], [7.339, 9.979, 20.194], [3.653, 6.243, 21.893], [3.551, 9.681, 21.822], [0.988, 9.741, 24.138], [2.076, 6.303, 20.364], [-0.362, 4.562, 22.301], [9.458, 6.085, 16.849], [-0.547, 6.136, 20.112], [4.632, 10.112, 20.099], [-0.419, 2.851, 20.361], [4.771, 4.506, 22.25], [-0.359, 7.776, 22.281], [0.874, 8.046, 20.74], [-0.126, 0.991, 24.427], [7.712, 2.741, 25.528], [9.006, 4.496, 25.897], [8.96, 2.748, 23.943], [7.623, 7.936, 21.996], [6.566, 7.99, 25.952], [-0.125, 7.991, 24.425], [7.711, 9.74, 25.527], [1.315, 7.989, 25.951], [8.959, 9.75, 23.941], [8.959, 6.25, 23.942], [0.912, 4.494, 20.754], [2.304, 1.277, 18.68], [2.315, 4.561, 22.158], [3.486, 9.97, 18.473], [0.988, 6.239, 24.138], [8.521, 9.695, 21.791], [5.125, 7.991, 24.427], [2.299, 8.07, 22.104], [5.124, 0.99, 24.426], [2.008, 2.766, 20.548], [6.238, 6.24, 24.141], [9.006, 7.996, 25.898], [7.512, 1.117, 22.088], [2.46, 2.74, 25.529], [3.71, 2.746, 23.944], [3.756, 4.495, 25.9], [3.756, 0.992, 25.899], [3.709, 6.249, 23.943], [7.613, 2.345, 19.777], [-0.76, 6.853, 18.404], [3.612, 8.101, 18.026], [3.819, 2.793, 17.189], [5.025, 1.676, 14.779], [10.006, 5.546, 13.91], [8.787, 9.257, 13.214], [7.909, 1.693, 17.115], [2.141, 9.589, 20.024], [-1.008, 3.691, 17.928], [2.612, 6.785, 15.156], [0.365, 7.605, 12.398], [8.841, 2.209, 18.405], [6.114, 6.805, 17.452], [1.6, 7.946, 15.464], [3.073, 2.799, 18.819], [0.894, 7.47, 18.418], [2.344, 0.842, 21.97], [-0.431, 1.012, 18.604], [2.39, 1.128, 11.328], [5.731, 2.143, 10.154], [7.861, 7.184, 14.734], [7.381, 6.241, 19.847], [6.089, 5.824, 18.802], [4.458, 1.327, 16.424], [3.613, 1.663, 12.509], [8.818, 5.778, 15.195], [6.281, 4.244, 18.276], [3.172, 10.792, 16.432], [4.326, 7.216, 14.713]]}, "run_times": ["melt and quench of 2 cells with the learned potential PET-MAD, 64 runs (174 atoms): 2,580 to 5,944 s each on 4 vCPUs (AMD EPYC, Intel Xeon).", "r²SCAN relaxation, 127 runs (174 atoms): 127 to 1,290 s each on 16 vCPUs (AMD EPYC, Intel Xeon).", "HSE06 single point, 4 runs (174 atoms): 1,443 to 2,003 s each on 16 vCPUs (Intel Xeon)."]}